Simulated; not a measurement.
{"formula": "C18H15Cl3O2", "space_group": "P-1", "property": "orbital make-up of the electronic states", "method": {"name": "r²SCAN+rVV10, with Löwdin's projections of the states", "program": "our DFT code", "known_error": "In our tests on 61 crystals, our DFT code and VASP agreed within 0.05 eV on a centre and 1 point on a share nine times in ten, but another choice of orbitals often changes a share by 10 to 60% of itself, and typically moves a centre by 0.1 eV, or by 0.3 for an early metal's d and 0.7 for a metal's p."}, "notes": ["Our DFT code projects the states on free atoms' orbitals, made orthogonal by Löwdin's method, and our own script averages over energy, so counts and shares are approximate.", "A shell's centre is the mean energy of the middle 80% of its filled states, over all its element's atoms, and its marks are the means around their 10% and 90% points. Its count includes its share of the bonds, so a formally empty shell has one too.", "What a shell has below the lowest energy that is counted, as in the 2s bands of N, O and F, is left out, so its count can be short.", "Energies are from the valence-band top, and states are counted down to −12 eV. A shell may have gaps between its marks, so its centre is a mean and needn't be a level. Weight in a distant band can pull a mark far out, and the centre too.", "The shares of the highest filled and the lowest empty state are means over any states that are degenerate with them. Those within 0.3 eV can differ, since a flatter band nearby can outweigh that state.", "The rest of the states lies in shells that aren't named, such as most elements' outer s, or in no orbital, as between the atoms.", "The remaining notes are on the crystal's structure and ground state.", "In a crystal of molecules, the gap in r²SCAN+rVV10 was typically 35 to 45% narrower than by G₀W₀ in our tests."], "caution": "The crystal's structure or ground state is in some doubt; see the notes after the results.", "values": {"filled_shells": {"C 2p": {"electrons_per_atom": 2.7, "centre_eV": -4.7, "lower_mark_eV": -9.2, "upper_mark_eV": -0.9}, "H 1s": {"electrons_per_atom": 0.7, "centre_eV": -5.67, "lower_mark_eV": -9.7, "upper_mark_eV": -2.7}, "O 2p": {"electrons_per_atom": 4.2, "centre_eV": -5.31, "lower_mark_eV": -9.2, "upper_mark_eV": -1.7}, "Cl 3p": {"electrons_per_atom": 5.3, "centre_eV": -1.92, "lower_mark_eV": -5.6, "upper_mark_eV": -0.4}}, "shares_within_0.3_eV_of_the_valence_band_top_percent": {"C 2p": 73, "Cl 3p": 25, "O 2p": 1, "the rest": 1}, "shares_within_0.3_eV_of_the_conduction_band_bottom_percent": {"C 2p": 80, "O 2p": 17, "the rest": 3}, "shares_of_the_highest_filled_state_percent": {"C 2p": 94, "Cl 3p": 4, "O 2p": 1}, "shares_of_the_lowest_empty_state_percent": {"C 2p": 79, "O 2p": 19, "the rest": 2}}, "structure": {"cell": {"a": 8.997, "b": 11.237, "c": 10.511, "alpha": 116.5, "beta": 113.02, "gamma": 97.51}, "sites": [["C", "2i", 0.0323, 0.3731, 0.3216], ["C", "2i", 0.0507, 0.2911, 0.3903], ["C", "2i", 0.0861, 0.3513, 0.2083], ["C", "2i", 0.1198, 0.1866, 0.3444], ["C", "2i", 0.1559, 0.2475, 0.1618], ["C", "2i", 0.1719, 0.1629, 0.2283], ["C", "2i", 0.2402, 0.3245, 0.8159], ["C", "2i", 0.2393, 0.0504, 0.1749], ["C", "2i", 0.2767, 0.0066, 0.051], ["C", "2i", 0.295, 0.8862, 0.4555], ["C", "2i", 0.3184, 0.8764, 0.2244], ["C", "2i", 0.3338, 0.8914, 0.0096], ["C", "2i", 0.3104, 0.8351, 0.5562], ["C", "2i", 0.3369, 0.8243, 0.3317], ["C", "2i", 0.3533, 0.8257, 0.0988], ["C", "2i", 0.3677, 0.722, 0.5353], ["C", "2i", 0.3968, 0.7117, 0.3128], ["C", "2i", 0.4121, 0.6614, 0.4141], ["H", "2i", 0.0088, 0.3077, 0.4786], ["H", "2i", 0.0259, 0.5476, 0.6458], ["H", "2i", 0.0748, 0.416, 0.1562], ["H", "2i", 0.1327, 0.1225, 0.3974], ["H", "2i", 0.2006, 0.2351, 0.0764], ["H", "2i", 0.2603, 0.0574, 0.9828], ["H", "2i", 0.2467, 0.3427, 0.7249], ["H", "2i", 0.2502, 0.9739, 0.4727], ["H", "2i", 0.279, 0.884, 0.6525], ["H", "2i", 0.3655, 0.3702, 0.9273], ["H", "2i", 0.395, 0.7359, 0.0663], ["H", "2i", 0.3967, 0.759, 0.864], ["H", "2i", 0.379, 0.6807, 0.613], ["H", "2i", 0.4301, 0.6612, 0.2182], ["H", "2i", 0.4581, 0.574, 0.3969], ["O", "2i", 0.2608, 0.9855, 0.2586], ["O", "2i", 0.3665, 0.8494, 0.8894], ["Cl", "2i", 0.1024, 0.4056, 0.8752], ["Cl", "2i", 0.1608, 0.1358, 0.7285], ["Cl", "2i", 0.4424, 0.5934, 0.812]], "relaxed_in": "r²SCAN+rVV10", "starting_structure": "a measured one from the Crystallography Open Database"}, "ground_state": {"method": "r²SCAN+rVV10", "program": "our DFT code", "energy_above_hull_meV_per_atom": 191, "magnetic_order": "none"}, "notes_on_the_results": {"notes": ["The remaining notes are on the crystal's structure and ground state.", "Its volume ends 9% smaller and its cell's a ends 10% shorter than in the measured structure from which it began. The calculation leaves out thermal and zero-point expansion."]}, "run_times": {"this_property": ["Our DFT code, r²SCAN+rVV10 single point with density of states (76 atoms, 36 k-points, 288-point k-mesh for the density of states): 6.2 min on 16 vCPUs (Intel Xeon)."]}}